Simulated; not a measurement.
{"formula": "Fe7Al12", "space_group": "P-1", "property": "relaxed structure and formation energy", "method": {"name": "r²SCAN", "program": "dft", "known_error": "On magnetic metals in our tests, it missed measured formation enthalpies by 0.08 eV per atom and volumes by 2% on average. Its competing phases and elements may have used one too. Put on one zero, their energies agreed within 0.13 meV per atom in nine of ten, but about one magnetic run in fifty ended in another state."}, "notes": ["A learned potential took the relaxation's first steps, and DFT finished it. No distortion of lower symmetry was looked for, except any that an order of spins or orbitals brings, so the crystal may be unstable against one.", "The hull is built from a list of measured and predicted phases of these elements, in the same method. Most of those were relaxed by a learned potential and then loosely by DFT, which in a few left the potential's cell as it was.", "In our tests the cohesive energies of 22 transition metals missed by 0.4 eV per atom on average, and a compound carries its elements' errors in proportion.", "The states at the Fermi level are averaged over about 0.1 eV.", "A label such as Fe1 counts that element's sites, in the structure's order.", "The formation energy is relative to ferromagnetic bcc Fe and fcc Al.", "Our list of phases has no other structure of this formula, so none was compared.", "The relaxed crystal is itself among the listed phases, one from the Materials Project.", "r²SCAN puts the magnetic metals Cr, Fe and Co too low in energy beside many of their compounds, so one that has been made can seem unstable, most of all where that element is among its competing phases. In our tests, the formation energies of CoSb, Co₂P, Zr₂Co, HfCo₂, FeGe, FeSi and Cr₃Si lay about 0.1 to 0.2 eV per atom above measured ones, but those of Pt's alloys with Cr or Fe (CrPt₃, FePt, FePt₃ and Fe₃Pt) lay about as far below.", "r²SCAN can give a metal moments that are too large, or that the real one lacks, and can choose the wrong order."], "structure": {"cell": {"a": 4.83, "b": 6.363, "c": 8.789, "alpha": 89.24, "beta": 73.76, "gamma": 83.15}, "sites": [["Fe", "1a", 0, 0, 0], ["Fe", "2i", 0.1058, 0.3411, 0.119], ["Fe", "2i", 0.2467, 0.5212, 0.5894], ["Fe", "2i", 0.4426, 0.8435, 0.4222], ["Al", "2i", 0.1187, 0.1875, 0.4759], ["Al", "2i", 0.1812, 0.295, 0.8249], ["Al", "2i", 0.2502, 0.8793, 0.7102], ["Al", "2i", 0.2882, 0.5462, 0.3013], ["Al", "2i", 0.3511, 0.9818, 0.1643], ["Al", "2i", 0.3445, 0.6609, 0.9653]], "relaxed_in": "r²SCAN", "before_relaxation": {"source": "a calculated one from the Materials Project", "space_group": "P-1", "cell": {"a": 4.845, "b": 6.341, "c": 8.758, "alpha": 88.49, "beta": 73.94, "gamma": 82.84}, "sites": [["Fe", "1a", 0, 0, 0], ["Fe", "2i", 0.0968, 0.3407, 0.124], ["Fe", "2i", 0.2279, 0.5268, 0.5901], ["Fe", "2i", 0.4462, 0.8281, 0.4235], ["Al", "2i", 0.1237, 0.1821, 0.4733], ["Al", "2i", 0.1834, 0.2965, 0.8281], ["Al", "2i", 0.2524, 0.886, 0.7096], ["Al", "2i", 0.298, 0.541, 0.2971], ["Al", "2i", 0.3446, 0.9805, 0.1674], ["Al", "2i", 0.3456, 0.6639, 0.9674]]}}, "values": {"formation_energy_eV_per_atom": -0.228, "energy_above_hull_meV_per_atom": 23, "cohesive_energy_eV_per_atom": 4.22, "band_gap_eV": 0.0, "states_at_fermi_level_per_eV_per_atom": 0.38, "unenhanced_sommerfeld_coefficient_mJ_per_K2_per_mol_of_atoms": 0.89, "density_g_per_cm3": 4.61, "volume_Å3_per_atom": 13.55, "magnetic_order": "antiferromagnetic", "kind_of_order_is_decided_in_this_method": true, "net_moment_μB_per_formula_unit": 0.0, "dimensions_of_bonding": 3, "is_polar": false, "nearest_neighbours_Å": {"Fe–Al": 2.44}, "neighbours": {"Fe1": "10 Al (8 at 2.49 to 2.58 and 2 at 3.08 Å) and 2 Fe at 2.59 Å", "Fe2": "8 Al at 2.48 to 2.63 Å and 2 Fe at 2.59 and 2.74 Å", "Fe3": "7 Al at 2.47 to 2.67 Å and 4 Fe at 2.50 to 2.74 Å", "Fe4": "8 Al at 2.44 to 2.64 Å and 3 Fe (1 at 2.60, 1 at 2.62 and 1 at 2.63 Å)", "Al1 and Al4": "5 Fe at 2.47 to 2.67 Å and 7 Al at 2.75 to 3.02 Å", "Al2": "5 Fe at 2.47 to 2.53 Å and 6 Al at 2.67 to 2.94 Å", "Al3": "5 Fe at 2.44 to 2.58 Å and 7 Al at 2.71 to 3.01 Å", "Al5": "4 Fe (3 at 2.51 to 2.55 and 1 at 3.08 Å) and 8 Al at 2.71 to 3.02 Å", "Al6": "4 Fe at 2.49 to 2.63 Å and 8 Al at 2.56 to 2.98 Å"}, "lowest_mixture_of_other_formulas": [{"formula": "FeAl2", "space_group": "I4/mmm", "share_of_atoms": 0.632, "formation_energy_eV_per_atom": -0.251, "structure_is_by_analogy": true}, {"formula": "Fe3Al4", "space_group": "C2/m", "share_of_atoms": 0.368, "formation_energy_eV_per_atom": -0.251, "structure_is_by_analogy": true}], "energy_above_that_mixture_meV_per_atom": 23}, "notes_on_the_results": {"notes": ["Against the structure on which the magnetic orders were first compared, the lowest one's relaxation shifts atoms by up to 0.10 Å."]}, "run_times": {"relaxation_and_ground_state": ["The learned potential PET-OMat, first guess at the structure, which DFT may not use (19 atoms): 9 s on 4 vCPUs (AMD EPYC).", "r²SCAN single point, 47 runs: from 8 s (19 atoms, 45 k-points, spin-polarised) to 1.7 min (38 atoms, 200 k-points, spin-polarised) on 16 vCPUs, summing to 25 min.", "r²SCAN relaxation, 7 runs (spin-polarised): from 53 s (38 atoms, 84 k-points, 7 steps) to 88 s (38 atoms, 90 k-points, 8 steps) on 16 vCPUs (AMD EPYC), summing to 7.9 min.", "r²SCAN single point, 8 runs (spin-polarised, light settings): from 75 s (38 atoms, 96 k-points) to 15 min (38 atoms, 112 k-points) on 16 vCPUs (AMD EPYC), summing to 61 min.", "r²SCAN single point with band energies (38 atoms, 200 k-points, bands at 250 k-points, spin-polarised): 2.1 min on 16 vCPUs (AMD EPYC).", "Together these used 26 vCPU-hours."]}}